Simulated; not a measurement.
{"formula": "NaMnSi2O6", "space_group": "C2/c", "property": "phonon spectrum", "method": {"name": "harmonic phonons by finite displacements in r²SCAN+U", "program": "The DFT code for the forces and phonopy 4.13 for the interpolation, with our own scripts for the force constants and sums", "known_error": "In our tests of r²SCAN on magnetic insulators, mostly with a U, the highest optical frequency at Γ, without any longitudinal shift, was typically 1% from the measured one and at worst 35% (17 crystals), and the entropy, which lacks the spins' part, up to 22% too low (4)."}, "notes": ["The force constants are from frozen waves at 6 distinct wavevectors, on a superlattice that is at least 10 Å across.", "The LO–TO splitting is from Born charges and ε∞ found by perturbation theory with PBEsol+U, on the crystal as relaxed in PBEsol+U, with a U of 3.9 eV on Mn, so the longitudinal modes and the highest frequency are less sure than the rest.", "The optical frequencies at Γ are without the shift of the longitudinal modes.", "The sums over the modes are given whether or not the crystal survives to each temperature, and leave out anharmonicity, thermal expansion and the spins' part.", "An instability between the calculated wavevectors could be missed, as could a weak one to a uniform strain.", "The Debye temperature is that of a Debye spectrum with the same mean frequency, and can lie far from the usual one, which rests on the sound waves.", "The dispersion's lines are in the reciprocal axes of the conventional cell, and run from Γ up to the wave that doubles the primitive cell. A point with * is interpolated, which is least sure for the lowest branches, and can make a real mode imaginary. At ζ = 0 the longitudinal modes have their shift for that direction.", "Wavevectors q are in the reciprocal axes of the conventional cell.", "The remaining notes are on the crystal's structure and ground state.", "In our tests on oxides, the gap in r²SCAN with a U missed measured ones by 0.5 eV on average, and was about as often too wide as too narrow.", "r²SCAN+U can choose the wrong magnetic order, or give one to a crystal that really has none."], "values": {"has_imaginary_modes": false, "highest_frequency_cm-1": 1127, "optical_frequencies_at_gamma_cm-1": [128, 132, 135, 147, 160, 169, 179, 198, 212, 216, 217, 218, 234, 240, 252, 263, 287, 290, 292, 314, 314, 317, 337, 347, 351, 354, 366, 383, 399, 408, 429, 442, 463, 469, 486, 501, 518, 530, 540, 541, 559, 629, 677, 734, 762, 857, 896, 898, 952, 955, 963, 965, 982, 990, 1022, 1027, 1030], "highest_longitudinal_frequency_at_gamma_cm-1": 1127, "frequencies_at_zone_boundary_cm-1": {"q = (1, 0, 0)": [84, 108, 124, 127, 144, 150, 152, 166, 188, 189, 207, 212, 221, 234, 237, 249, 256, 257, 277, 277, 289, 292, 306, 307, 308, 325, 337, 350, 361, 380, 381, 392, 399, 408, 437, 445, 447, 471, 496, 519, 520, 521, 542, 607, 661, 690, 746, 750, 875, 880, 906, 940, 954, 959, 979, 995, 1015, 1024, 1042, 1124], "q = (1/2, 1/2, 0)": [91, 96, 109, 121, 140, 143, 150, 161, 171, 181, 188, 202, 206, 232, 240, 246, 248, 257, 268, 273, 282, 292, 299, 316, 325, 345, 347, 353, 364, 375, 385, 391, 403, 406, 443, 456, 462, 467, 502, 521, 534, 542, 545, 583, 647, 681, 741, 757, 870, 879, 942, 946, 955, 959, 962, 979, 1017, 1026, 1041, 1119], "q = (1/2, 1/2, 1/2)": [93, 122, 139, 142, 145, 154, 167, 177, 194, 198, 209, 213, 230, 231, 253, 254, 274, 275, 281, 289, 292, 296, 305, 314, 320, 324, 326, 328, 363, 373, 373, 399, 404, 419, 439, 440, 470, 483, 503, 514, 539, 543, 559, 562, 675, 676, 699, 702, 885, 887, 909, 911, 952, 965, 1008, 1008, 1039, 1041, 1054, 1065], "q = (0, 0, 1/2)": [102, 102, 127, 127, 147, 147, 163, 163, 192, 192, 203, 203, 227, 227, 234, 234, 268, 268, 294, 294, 306, 306, 314, 314, 323, 323, 328, 328, 359, 359, 395, 395, 437, 437, 438, 438, 480, 480, 499, 499, 547, 547, 569, 569, 677, 677, 695, 695, 878, 878, 929, 929, 965, 965, 981, 981, 1029, 1029, 1066, 1066], "q = (1, 0, 1/2)": [143, 143, 147, 147, 164, 164, 184, 184, 196, 196, 216, 216, 220, 220, 245, 245, 268, 268, 287, 287, 298, 298, 312, 312, 320, 320, 327, 327, 353, 353, 393, 393, 398, 398, 431, 431, 486, 486, 508, 508, 542, 542, 555, 555, 658, 658, 719, 719, 886, 886, 910, 910, 942, 942, 1025, 1025, 1041, 1041, 1063, 1063]}, "dispersion_cm-1": {"(ζ, 0, 0)": {"ζ = 0": [0, 0, 0, 128, 135, 136, 147, 161, 169, 179, 198, 213, 216, 217, 218, 240, 240, 252, 264, 287, 290, 292, 314, 314, 337, 343, 348, 351, 354, 366, 383, 407, 408, 429, 454, 463, 469, 486, 501, 518, 530, 540, 547, 559, 643, 677, 734, 762, 857, 896, 942, 952, 962, 963, 965, 982, 1022, 1027, 1030, 1081], "ζ = 1/2*": [68, 76, 114, 129, 142, 143, 150, 161, 176, 182, 189, 208, 214, 228, 231, 245, 251, 258, 265, 276, 283, 287, 304, 317, 324, 337, 356, 359, 369, 372, 381, 388, 399, 414, 442, 458, 468, 478, 487, 520, 526, 532, 541, 585, 658, 679, 738, 758, 866, 886, 933, 950, 950, 960, 969, 1001, 1003, 1025, 1039, 1106], "ζ = 1": [84, 108, 124, 127, 144, 150, 152, 166, 188, 189, 207, 212, 221, 234, 237, 249, 256, 257, 277, 277, 289, 292, 306, 307, 308, 325, 337, 350, 361, 380, 381, 392, 399, 408, 437, 445, 447, 471, 496, 519, 520, 521, 542, 607, 661, 690, 746, 750, 875, 880, 906, 940, 954, 959, 979, 995, 1015, 1024, 1042, 1124]}, "(0, ζ, 0)": {"ζ = 0": [0, 0, 0, 128, 132, 135, 147, 160, 169, 179, 198, 212, 216, 217, 221, 234, 247, 252, 263, 290, 290, 292, 314, 314, 317, 337, 347, 351, 354, 366, 384, 399, 419, 429, 442, 463, 480, 486, 507, 518, 540, 541, 559, 579, 629, 677, 735, 762, 857, 896, 898, 952, 955, 963, 965, 990, 1019, 1022, 1030, 1127], "ζ = 1/2*": [65, 90, 123, 128, 138, 142, 148, 170, 174, 179, 187, 199, 215, 219, 221, 242, 255, 264, 269, 277, 283, 298, 302, 312, 326, 327, 348, 361, 362, 366, 380, 398, 412, 420, 442, 450, 455, 472, 505, 519, 528, 531, 545, 598, 650, 684, 741, 757, 865, 887, 903, 954, 956, 959, 977, 984, 1016, 1030, 1032, 1127], "ζ = 1": [84, 108, 124, 127, 144, 150, 152, 166, 188, 189, 207, 212, 221, 234, 237, 249, 256, 257, 277, 277, 289, 292, 306, 307, 308, 325, 337, 350, 361, 380, 381, 392, 399, 408, 437, 445, 447, 471, 496, 519, 520, 521, 542, 607, 661, 690, 746, 750, 875, 880, 906, 940, 954, 959, 979, 995, 1015, 1024, 1042, 1124]}, "(0, 0, ζ)": {"ζ = 0": [0, 0, 0, 128, 134, 135, 147, 160, 169, 179, 198, 216, 216, 217, 218, 240, 252, 257, 266, 287, 290, 292, 314, 314, 318, 337, 351, 354, 354, 366, 383, 408, 421, 429, 463, 469, 486, 501, 502, 518, 530, 540, 559, 559, 631, 677, 734, 762, 857, 896, 901, 952, 963, 965, 982, 983, 1022, 1027, 1030, 1070], "ζ = 1/4*": [60, 63, 114, 130, 140, 141, 168, 178, 184, 196, 198, 208, 215, 217, 229, 237, 248, 253, 265, 286, 297, 301, 305, 320, 320, 328, 343, 351, 360, 372, 373, 405, 419, 434, 446, 473, 476, 498, 502, 515, 537, 545, 548, 571, 638, 677, 719, 737, 865, 893, 908, 945, 965, 966, 980, 987, 1018, 1032, 1042, 1073], "ζ = 1/2": [102, 102, 127, 127, 147, 147, 163, 163, 192, 192, 203, 203, 227, 227, 234, 234, 268, 268, 294, 294, 306, 306, 314, 314, 323, 323, 328, 328, 359, 359, 395, 395, 437, 437, 438, 438, 480, 480, 499, 499, 547, 547, 569, 569, 677, 677, 695, 695, 878, 878, 929, 929, 965, 965, 981, 981, 1029, 1029, 1066, 1066]}}, "density_of_states": {"bin_width_cm-1": 100, "percent_of_modes": [2, 16, 19, 17, 10, 9, 4, 3, 3, 9, 7, 1]}, "mean_frequency_cm-1": 472, "mean_frequency_by_element_cm-1": {"Na": 204, "Mn": 285, "Si": 586, "O": 509}, "debye_temperature_of_the_mean_frequency_K": 905, "widest_gap_cm-1": 95, "branch_groups": [{"branches": 44, "range_cm-1": [0, 607], "kinetic_energy_percent": {"O": 58, "Si": 15, "Na": 14, "Mn": 13}}, {"branches": 4, "range_cm-1": [629, 762], "kinetic_energy_percent": {"Si": 55, "O": 43}}, {"branches": 12, "range_cm-1": [857, 1127], "kinetic_energy_percent": {"O": 71, "Si": 28}}], "zero_point_energy_meV_per_atom": 87.7, "vibrational_free_energy_meV_per_atom": {"50 K": 88, "100 K": 87, "200 K": 81, "298 K": 68, "600 K": -1, "1000 K": -146}, "vibrational_entropy_J_per_K_mol_atoms": {"50 K": 0.5, "100 K": 2.8, "200 K": 9.1, "298 K": 15.0, "600 K": 28.6, "1000 K": 40.3}, "isochoric_heat_capacity_J_per_K_mol_atoms": {"50 K": 1.5, "100 K": 5.8, "200 K": 12.6, "298 K": 16.6, "600 K": 21.9, "1000 K": 23.7}, "isochoric_specific_heat_at_298_K_J_per_g_K": 0.723, "mean_on_site_force_constant_N_per_m": {"Na": 63, "Mn": 326, "Si": 717, "O": 326}, "rms_displacement_along_one_axis_at_298_K_Å": {"Na": 0.105, "Mn": 0.062, "Si": 0.061, "O": 0.08}, "rms_displacement_along_one_axis_at_0_K_Å": {"Na": 0.063, "Mn": 0.037, "Si": 0.04, "O": 0.055}, "rms_displacement_by_axis_at_298_K_Å": {"Na": {"a": 0.124, "b": 0.087, "c": 0.111}, "Mn": {"a": 0.06, "b": 0.059, "c": 0.066}, "Si": {"a": 0.059, "b": 0.064, "c": 0.06}, "O": {"a": 0.077, "b": 0.082, "c": 0.081}}}, "structure": {"cell": {"a": 9.523, "b": 8.618, "c": 5.369, "beta": 105.1}, "sites": [["Na", "4e", 0, 0.2022, 0.25], ["Mn", "4e", 0, 0.5937, 0.25], ["Si", "8f", 0.2055, 0.0885, 0.7522], ["O", "8f", 0.1183, 0.4234, 0.1636], ["O", "8f", 0.1387, 0.2596, 0.695], ["O", "8f", 0.1435, 0.0082, 0.98]], "relaxed_in": "r²SCAN+U (U = 1.7 eV on Mn)", "starting_structure": "a measured one from the Crystallography Open Database"}, "ground_state": {"method": "r²SCAN+U", "program": "dft", "energy_above_hull_meV_per_atom": 0, "magnetic_order": "ferromagnetic"}, "notes_on_the_results": {"notes": ["The zone's boundary is listed only where a wave doubles the cell. The softest mode there has 51% of its kinetic energy on O, 20% on Na, 15% on Mn and 14% on Si. O moves furthest.", "The forces are those of its calculated ferromagnetic order at 0 K."]}, "run_times": {"this_property": ["r²SCAN+U single point, 141 runs (spin-polarised): from 17 s (20 atoms, 128 k-points) to 73 s (40 atoms, 4×4×4 k-mesh) on 16 vCPUs (AMD EPYC), summing to 1.9 h.", "PBEsol+U single point, 4 runs (20 atoms, spin-polarised): from 9 s (30 k-points, light settings) to 15 s (48 k-points) on 4 vCPUs (AMD EPYC), summing to 47 s.", "PBEsol+U single point (20 atoms, 180 k-points, spin-polarised): 16 s on 16 vCPUs (AMD EPYC).", "PBEsol+U search for the lowest filling of the orbitals, 2 runs (20 atoms, 12 k-points, spin-polarised, light settings): 7 to 8 s each on 4 vCPUs (AMD EPYC).", "PBEsol+U relaxation (20 atoms, 48 k-points, spin-polarised, 5 steps): 11 s on 16 vCPUs (AMD EPYC).", "PBEsol+U single point with band energies, 2 runs (20 atoms, 180 k-points, spin-polarised): 16 s (bands at 6 k-points) and 23 s (bands at 90 k-points) on 16 vCPUs (AMD EPYC).", "PBEsol+U DFPT permittivity and Born charges with their ground state (20 atoms, 120 k-points, further k-points of its own for the field's response, spin-polarised): 77 s on 16 vCPUs (AMD EPYC).", "phonopy, phonon spectrum and thermal properties from given force constants (20 atoms): 7 s on 4 vCPUs (AMD EPYC).", "phonopy, phonon density of states from given force constants (20 atoms): 3 s on 4 vCPUs (AMD EPYC).", "phonopy, phonon dispersion from given force constants (20 atoms): 2 s on 4 vCPUs (AMD EPYC).", "Together these used 31 vCPU-hours."]}}